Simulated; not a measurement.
{"formula": "CaCu2O4", "space_group": "I4_1/a", "property": "surface energy and band edges", "of": {"face": "(1 0 1)", "terminations": ["O, with O at 0.16 Å and Ca at 0.29 Å beneath it as cut", "O, with O at 0.81 Å and 3 Cu at 0.97 Å beneath it as cut"]}, "method": {"name": "r²SCAN on a slab", "program": "dft"}, "notes": ["The cut breaks 12.8 Ca–O (2.42 to 2.46 Å) and 6.4 Cu–O (1.83 Å) bonds per nm², for the two new faces together.", "The slab's two sides differ, so its energy and stress are their means, and any pair of numbers is in the order of the terminations.", "The slab is bare and stoichiometric. A learned potential (PET-OMat) chose its cut.", "The remaining notes are on the crystal's structure and ground state.", "In our tests on oxides and fluorides of Cu or Ag that is beyond divalent, the gap in r²SCAN was typically 45 to 65% narrower than HSE06's, which may itself be too wide."], "caution": "Some of these results are doubtful; see the notes after them.", "values": {"mean_surface_energy_J_per_m2": null, "ionisation_energy_eV": null, "electron_affinity_eV": null}, "structure": {"origin_choice": 2, "cell": {"a": 5.706, "c": 9.391}, "sites": [["Ca", "4a", 0, 0.25, 0.125], ["Cu", "8d", 0, 0, 0.5], ["O", "16f", 0.1423, 0.0246, 0.3257]], "relaxed_in": "r²SCAN", "starting_structure": "a calculated one from the Materials Project", "slab": {"atoms": 70, "thickness_A": 24.4, "surface_cell": {"a": 5.71, "b": 6.19, "gamma": 117.4}}}, "ground_state": {"method": "r²SCAN", "program": "dft", "energy_above_hull_meV_per_atom": 0, "magnetic_order": "none"}, "notes_on_the_results": {"notes": ["As cut, the slab has an electric field inside, from a polar cut or from charge that passes between its sides, and it wasn't relaxed. Another termination of this face needn't have one. Such a field tilts a slab's levels, and makes its energy depend on its thickness. So its figures are unreliable, and none is given as a value.", "The remaining notes are on the crystal's structure and ground state.", "Learned potentials relaxed some other structures of this formula and put them higher, and DFT didn't calculate them, so one may still be lower."], "on_the_method": {"known_error": "None applies, since it gives no value."}}, "run_times": {"this_property": ["The learned potential PET-OMat, first guess at the structure, which DFT may not use (14 atoms): 9 s on 4 vCPUs (AMD EPYC).", "The learned potential PET-OMat, screening and relaxations of candidate slabs, 3 runs (at most 128 atoms): from 2.2 min (1 face) to 7.4 min (12 faces) on 16 vCPUs (AMD EPYC), summing to 12 min.", "r²SCAN single point, 30 runs: from 17 s (14 atoms, 210 k-points) to 14 min (140 atoms, 54 k-points, cell with vacuum) on 16 vCPUs, summing to 2.0 h.", "r²SCAN single point (70 atoms, 54 k-points, cell with vacuum): 9 s on one H100 GPU.", "r²SCAN single point, 4 runs: from 19 s (14 atoms, 225 k-points) to 2.9 min (14 atoms, 1,260 k-points) on 4 vCPUs, summing to 4.1 min.", "r²SCAN relaxation in a fixed cell, 10 runs (cell with vacuum): from 64 s (84 atoms, 9 k-points, 7 steps) to 9.9 min (70 atoms, 24 k-points, 7 steps) on 16 vCPUs (AMD EPYC), summing to 43 min.", "HSE06 single point with band energies (14 atoms, 5×5×5 k-mesh, bands at 2 k-points): 44 s on 16 vCPUs (AMD EPYC).", "r²SCAN single point with band energies (14 atoms, 5×5×5 k-mesh, bands at 1 k-point): 9 s on 4 vCPUs (AMD EPYC).", "r²SCAN single point with band energies, 3 runs (140 atoms, cell with vacuum): from 3.6 min (15 k-points, bands at 17 k-points) to 15 min (45 k-points, bands at 17 k-points) on 16 vCPUs (AMD EPYC), summing to 25 min.", "HSE06 single point, unfinished (70 atoms, 8 k-points, cell with vacuum): 5.0 h on 16 vCPUs (AMD EPYC).", "HSE06 single point, 3 runs (84 atoms, cell with vacuum): from 24 min (4 k-points) to 1.7 h (8 k-points) on 32 vCPUs (AMD EPYC), summing to 2.8 h.", "Together these used 225 vCPU-hours and 9 s of an H100.", "These runs were for 8 cuts of its faces together."]}}